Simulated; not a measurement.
{"reaction": "BiI2 → BiI + I", "what": "Loss of I from bismuth diiodide as a radical, in the gas", "about": "Each species is calculated as one uncharged molecule in vacuum, in its lowest form found, whatever its form in a real solid, liquid or vapour. Molecules are chosen to fill series, and some have never been made.", "series": ["Loss of I from MI2 as a radical, in the gas", "Loss of X from BiX2 as a radical, in the gas", "Loss of I from BiIₙ as a radical, in the gas"], "method": {"program": "The DFT code, in Gaussian basis sets, with all electrons and scalar relativity (X2C).", "structures": "Shapes, conformers and spins were searched with the learned potential OrbMol-v2. The lowest few of each spin were then relaxed in PBE0-D3(BJ), which also gave the harmonic vibrations. That used x2c-TZVPPall on C and H, and the energies' basis on other atoms.", "energies": "Single points on those structures, each with a search for lower electronic states, in x2c-TZVPPall (quadruple zeta from K on) with added diffuse functions, and with no counterpoise correction. Open shells are unrestricted, and so is a singlet where that lowers it. Each species has the spin that is lowest in ωB97M-V, which is the main method. ωB97M(2) is a double hybrid.", "CCSD(T)": "On restricted Hartree–Fock orbitals, in x2c-TZVPPall, plus MP2's change on going to x2c-QZVPPall with added diffuse functions. Hf to Hg instead have cc-pwCVTZ-PP and cc-pwCVQZ-PP, with core potentials. The valence is correlated, with any shells just under it, and the rest is frozen. It isn't extrapolated to a complete basis.", "thermal_terms": "An ideal gas at 1 bar, of rigid rotors with PBE0-D3(BJ)'s unscaled harmonic vibrations. The entropy of modes under about 100 cm⁻¹ is damped by Grimme's formula. Only one conformer counts, so entropies and free energies of floppy molecules are rough. All the methods share these terms, and the spin–orbit shift.", "charges_and_bond_orders": "Intrinsic charges and spin populations come from the DFT code's own form of intrinsic atomic orbitals, and bond orders are Wiberg–Mayer indices in similar orbitals.", "spin_orbit_coupling": "Its shift is that of self-consistent two-component PBE0, in a triple-zeta basis with spin–orbit core potentials on heavy atoms. A light degenerate radical has its first-order lowering instead, and a free F, Cl or Br atom has its hydride's shift plus that lowering (an atom's from the DFT code's built-in PBE atom)."}, "check_against_measurements": "This reaction counts as unchecked, as the check had too few cases like it. On 36 measured main-group bond enthalpies (nearly all to H, halogens or alkyls, and none of them to Ga or In), ωB97M-V is off by a mean of 10 kJ/mol (3.1%), and passes the marks that were set beforehand.", "check_of_the_search": "Of 139 random reactions that were searched again, with 2.5 times the effort and other random starts, 0 of 263 species and 2 of 32 saddles came out over 4 kJ/mol lower. The largest fall in a barrier was 41 kJ/mol (13%). The reaction enthalpies moved by a mean of 0.1 kJ/mol (0.04%). That leaves out 1 whose repeat hadn't ended.", "doubts": ["BiI has a degenerate ground state, whose spin–orbit lowering (about 34 kJ/mol to first order) is treated only roughly, and may be missed in part or wholly. Every method shares that error."], "products_less_reactants": {"enthalpy_at_298_K_kJ_per_mol": {"ωB97M-V": 144.0, "PBE0-D3(BJ)": 163.9, "r²SCAN-D4": 160.0, "ωB97M(2)": 156.5, "CCSD(T)": 151.3}, "agreement": "The 5 values agree on its sign. They span 20 kJ/mol, or 14% of ωB97M-V's.", "its_parts_kJ_per_mol": {"ωB97M-V electronic energy": 216.6, "spin–orbit shift": -72.5, "PBE0-D3(BJ) zero-point energy": -1.3, "heating to 298 K": 1.2}, "PBE0-D3(BJ)_entropy_at_298_K_J_per_mol_K": 101, "ωB97M-V_Gibbs_energy_at_1_bar_kJ_per_mol": {"298 K": 114, "500 K": 92, "700 K": 70}, "D3(BJ)_dispersion's_part_of_PBE0's_value_kJ_per_mol": 7.8}, "the_broken_bond_in_PBE0-D3(BJ)": {"ligand": "I", "distances_Å": {"Bi–I": 2.78}, "bond_order": 1.04, "relaxed_force_constant_N_per_m": 142, "ligand's_intrinsic_charge_e": -0.21, "ligand's_Bader_charge_e": -0.35, "electronic_energy_to_part_the_unrelaxed_fragments_kJ_per_mol": 236, "their_relaxation_afterwards_kJ_per_mol": {"the rest": 0, "the ligand": 0}}, "ceilings_on_the_rate": {"method": "A rough ceiling, as no path was searched: the equilibrium constant, times the rate at which the two products would rejoin if every collision of hard spheres 5 Å across did so, and at most kT/h. A barrier to rejoining, a change of spin or the need to line up makes the real rate lower, perhaps by powers of ten. It's the forward rate alone, in the high-pressure limit, so a small molecule at a reactor's pressure can be far slower, and a surface far faster. The rates aren't checked against measurements, and an error of 10 kJ/mol changes one 8-fold at 300 °C. The methods share their entropies, whose error can be tenfold too, and isn't in the spread.", "200 °C": {"log10_of_the_rate_per_s": {"ωB97M-V": -0.9, "PBE0-D3(BJ)": -3.1, "r²SCAN-D4": -2.7, "ωB97M(2)": -2.3, "CCSD(T)": -1.7}, "spread_across_methods_in_powers_of_ten": 2.2, "in_ωB97M-V": {"set_by": "the products' parting", "ΔH_kJ_per_mol": 144, "log10_of_the_prefactor_of_exp(−ΔH/RT)_per_s": 15.0}}, "300 °C": {"log10_of_the_rate_per_s": {"ωB97M-V": 1.9, "PBE0-D3(BJ)": 0.1, "r²SCAN-D4": 0.4, "ωB97M(2)": 0.7, "CCSD(T)": 1.2}, "spread_across_methods_in_powers_of_ten": 1.8, "in_ωB97M-V": {"set_by": "the products' parting", "ΔH_kJ_per_mol": 144, "log10_of_the_prefactor_of_exp(−ΔH/RT)_per_s": 15.0}}, "400 °C": {"log10_of_the_rate_per_s": {"ωB97M-V": 3.8, "PBE0-D3(BJ)": 2.3, "r²SCAN-D4": 2.6, "ωB97M(2)": 2.9, "CCSD(T)": 3.3}, "spread_across_methods_in_powers_of_ten": 1.5, "in_ωB97M-V": {"set_by": "the products' parting", "ΔH_kJ_per_mol": 144, "log10_of_the_prefactor_of_exp(−ΔH/RT)_per_s": 15.0}}}, "species": [{"species": "BiI2", "name": "bismuth diiodide", "formula": "BiI2", "spin": "doublet", "⟨S²⟩_in_ωB97M-V": 0.754, "starts_relaxed": {"by the learned potential": 8, "by DFT, until clearly higher": 3}, "in_PBE0-D3(BJ)": {"bonds_to_the_centre": [{"ligand": "I", "count": 2, "distances_Å": {"Bi–I": 2.78}, "bond_order": 1.04, "relaxed_force_constant_N_per_m": 142, "ligand's_intrinsic_charge_e": -0.21}], "angles_degrees": {"I–Bi–I": [101]}, "centre's_charge_e": {"intrinsic": 0.42, "Bader": 0.7}, "centre's_intrinsic_spin_population": 0.9, "dipole_moment_D": 2.57, "highest_filled_level_eV": -6.06, "orbital_gap_eV": 2.61, "zero_point_energy_kJ_per_mol": 2.4, "entropy_at_298_K_J_per_mol_K": 353, "strongest_harmonic_infrared_bands_[cm⁻¹,km/mol]": [[174, 30]], "atoms_Å": "Bi 0.000 0.000 0.000; I -0.828 -0.458 2.614; I 2.301 -1.558 -0.092"}}, {"species": "BiI", "name": "bismuth monoiodide", "formula": "BiI", "spin": "triplet", "⟨S²⟩_in_ωB97M-V": 2.007, "spins_tried": ["singlet", "triplet"], "starts_relaxed": {"by the learned potential": 18, "by DFT, until clearly higher": 2}, "in_PBE0-D3(BJ)": {"bonds_to_the_centre": [{"ligand": "I", "count": 1, "distances_Å": {"Bi–I": 2.767}, "bond_order": 1.15, "relaxed_force_constant_N_per_m": 149, "ligand's_intrinsic_charge_e": -0.2}], "centre's_charge_e": {"intrinsic": 0.2, "Bader": 0.36}, "centre's_intrinsic_spin_population": 1.91, "dipole_moment_D": 2.26, "highest_filled_level_eV": -6.08, "orbital_gap_eV": 3.11, "zero_point_energy_kJ_per_mol": 1.1, "entropy_at_298_K_J_per_mol_K": 274, "strongest_harmonic_infrared_bands_[cm⁻¹,km/mol]": [[179, 11]], "atoms_Å": "Bi 0.000 0.000 0.000; I -2.580 -0.680 0.734"}}, {"species": "I", "name": "iodine atom", "formula": "I", "smiles": "[I]", "spin": "doublet", "⟨S²⟩_in_ωB97M-V": 0.753}], "run_times": ["search over shapes, conformers and spins, with the learned potential OrbMol-v2, 2 runs (2 to 3 atoms): 14 to 15 s each on 4 vCPUs (AMD EPYC).", "PBE0-D3(BJ) relaxations and vibrations, in the DFT code, 3 runs (1 to 3 atoms): 6 to 491 s each on 4 vCPUs (AMD EPYC).", "single points in four functionals, with PBE0's charges and bond orders, in the DFT code, 3 runs (1 to 3 atoms): 7 to 141 s each on 4 vCPUs (AMD EPYC).", "PBE0 single points without and with spin–orbit coupling, in the DFT code, 3 runs (1 to 3 atoms): 4 to 37 s each on 4 vCPUs (AMD EPYC).", "CCSD(T) in a triple-zeta basis, and MP2 in a quadruple-zeta one, in the DFT code (3 atoms): 55 s on 16 vCPUs (AMD EPYC).", "CCSD(T) in a triple-zeta basis, and MP2 in a quadruple-zeta one, in the DFT code (2 atoms): 24 s on 8 vCPUs (AMD EPYC).", "CCSD(T) in a triple-zeta basis, and MP2 in a quadruple-zeta one, in the DFT code (1 atoms): 5 s on 4 vCPUs (AMD EPYC).", "PBE0-D3(BJ) single points of the two unrelaxed fragments, in the DFT code (2 atoms): 12 s on 4 vCPUs (AMD EPYC)."]}